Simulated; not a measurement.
{"formula": "SrZn11", "space_group": "I4_1/amd", "property": "surface energy and work function", "of": {"face": "(1 0 1)", "terminations": ["Sr, with 2 Zn at 0.38 Å beneath it as cut", "2 Zn, with 2 Zn at 0.46 Å and 3 Zn at 0.81 Å beneath it as cut"]}, "method": {"name": "r²SCAN on a slab", "program": "dft", "known_error": "In our r²SCAN tests, work functions were 0.2 eV too low on average and up to 0.7 (37 faces of 16 crystals), and five elements' mean surface energies within 21% of measurement; compounds' are untested."}, "notes": ["The surface stress is rough: in our test on one face of a metal, it went from 0.8 to 1.9 N/m with the mesh and the thickness.", "The cut breaks 31.5 Zn–Zn (2.57 to 2.91 Å) and 25.5 Sr–Zn (3.29 to 3.68 Å) bonds per nm², for the two new faces together.", "The slab's two sides differ, so its energy and stress are their means, and any pair of numbers is in the order of the terminations.", "The slab is bare and stoichiometric. A learned potential (PET-OMat) chose its cut and starting positions, from which r²SCAN relaxed it, with its middle held. A reconstruction may have been missed, and no other thickness was tried."], "structure": {"origin_choice": 2, "cell": {"a": 10.594, "c": 6.801}, "sites": [["Sr", "4a", 0, 0.75, 0.125], ["Zn", "4b", 0, 0.25, 0.375], ["Zn", "8d", 0, 0, 0.5], ["Zn", "32i", 0.1231, 0.0431, 0.1817]], "relaxed_in": "r²SCAN", "starting_structure": "a measured one from the Crystallography Open Database", "slab": {"atoms": 48, "thickness_A": 11.4, "surface_cell": {"a": 8.23, "b": 8.23, "gamma": 80.2}}}, "values": {"mean_surface_energy_J_per_m2": 1.15, "work_function_eV": [3.11, 4.33], "mean_tensile_surface_stress_averaged_over_directions_N_per_m": 0.8, "outer_atoms_move_out_from_slab_middle_A": [{"Sr": -0.03}, {"Zn": -0.24}]}, "ground_state": {"method": "r²SCAN", "program": "dft", "energy_above_hull_meV_per_atom": 16, "magnetic_order": "none"}, "notes_on_the_results": {"notes": ["Another cut of this face gives 1.13 J/m², as the mean of its two sides.", "Another cut of this face gives 1.16 J/m²."]}, "run_times": {"this_property": ["The learned potential PET-OMat, first guess at the structure, which DFT may not use (24 atoms): 10 s on 4 vCPUs (Intel Xeon).", "The learned potential PET-OMat, screening and relaxations of candidate slabs, 4 runs: from 1.9 min (at most 112 atoms, 1 face) to 4.5 min (at most 112 atoms, 9 faces) on 16 vCPUs (AMD EPYC), summing to 12 min.", "r²SCAN relaxation in a fixed cell, 7 runs (cell with vacuum): from 63 s (48 atoms, 30 k-points, 4 steps) to 9.4 min (120 atoms, 12 k-points, 7 steps) on 16 vCPUs (AMD EPYC), summing to 25 min.", "r²SCAN single point, 12 runs: from 58 s (24 atoms, 588 k-points) to 5.9 min (120 atoms, 24 k-points, cell with vacuum) on 16 vCPUs (AMD EPYC), summing to 34 min.", "Together these used 19 vCPU-hours.", "These runs were for 7 cuts of its faces together."]}}